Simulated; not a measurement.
{"formula": "La2O2Se", "space_group": "P6_3/mmc", "property": "relaxed structure and formation energy", "method": {"name": "r²SCAN", "program": "our DFT code", "known_error": "On oxides and halides in our tests, it missed measured formation enthalpies by 0.07 eV per atom and volumes by 1% on average. Its competing phases and elements may have used any of our builds. Put on one zero, their energies agreed within 0.13 meV per atom in nine of ten, but about one magnetic run in fifty ended in another state."}, "notes": ["A learned potential took the relaxation's first steps, and DFT finished it. No distortion of lower symmetry was looked for, except any that an order of spins or orbitals brings, so the crystal may be unstable against one.", "The hull is built from a list of measured and predicted phases of these elements, in the same method. Most of those were relaxed by a learned potential and then loosely by DFT, which in a few left the potential's cell as it was.", "The formation energy is relative to double hcp La, O₂ molecules and trigonal Se.", "The gap in r²SCAN is typically 20 to 30% too narrow, by our tests."], "structure": {"cell": {"a": 4.08, "c": 14.51}, "sites": [["La", "4f", "1/3", "2/3", 0.1049], ["O", "4f", "1/3", "2/3", 0.5616], ["Se", "2b", 0, 0, 0.25]], "relaxed_in": "r²SCAN", "before_relaxation": {"source": "a calculated one from the Alexandria database", "space_group": "P6_3/mmc", "cell": {"a": 4.086, "c": 14.535}, "sites": [["La", "4f", "1/3", "2/3", 0.1049], ["O", "4f", "1/3", "2/3", 0.5619], ["Se", "2b", 0, 0, 0.25]]}}, "values": {"formation_energy_eV_per_atom": -3.378, "energy_above_hull_meV_per_atom": 18, "cohesive_energy_eV_per_atom": 6.59, "band_gap_eV": 2.59, "gap_is_direct": true, "least_direct_gap_eV": 2.59, "density_g_per_cm3": 6.17, "volume_Å3_per_atom": 20.92, "magnetic_order": "none", "dimensions_of_bonding": 3, "is_polar": false, "nearest_neighbours_Å": {"La–O": 2.42, "La–Se": 3.16}, "neighbours": {"La": "4 O (1 at 2.42 and 3 at 2.44 Å) and 3 Se at 3.16 Å", "O": "4 La (1 at 2.42 and 3 at 2.44 Å)", "Se": "6 La at 3.16 Å"}, "shortest_distances_of_other_pairs_Å": {"La–La": 3.85}, "lowest_mixture_of_other_formulas": [{"formula": "La2O3", "space_group": "P-3m1", "share_of_atoms": 0.5, "formation_energy_eV_per_atom": -3.683, "structure_is_from": "the Materials Project"}, {"formula": "La2OSe2", "space_group": "P2_1/c", "share_of_atoms": 0.5, "formation_energy_eV_per_atom": -2.876, "structure_is_from": "the Materials Project"}], "energy_above_that_mixture_meV_per_atom": -98}, "measured": ["Measured on La2SeO2 (P-3m1): volume 20.44 Å³/atom (diffraction)."], "repeats": [{"of": "relaxation and ground state", "report": ["VASP relaxed La₂O₂Se again in r²SCAN, from our DFT code's structure but with its own starting spins, with VASP's own PAW files and energies of the elements. Our DFT code's values are in brackets.", "It has space group P6_3/mmc, with a = 4.078 Å (4.080 Å), c = 14.503 Å (14.510 Å), and no atom shifted by more than 0.001 Å within the cell.", "Formation energy: −3.389 eV per atom (−3.378).", "Volume: 20.89 Å³ per atom (20.92).", "Gap: 2.59 eV (2.59)."], "run_times": {"this_calculation": ["The learned potential PET-OMat, finite-difference Hessian to precondition DFT's relaxation (10 atoms): 13 s on 4 vCPUs (AMD EPYC)."]}}], "notes_on_the_results": {"notes": ["Through its 4 O and 3 Se, La shares a face with 1 La, edges with 9 La, and corners with 6 La.", "The crystal lies 18 meV per atom above another structure of this formula, a measured one (COD 2310832) in space group P-3m1. That structure has a formation energy of −3.395 eV per atom and 20.8 Å³ per atom, and is listed with 5 atoms in its primitive cell. On its own mesh of k-points, that structure's gap is 2.8 eV in r²SCAN.", "No moments survive from a start with parallel spins.", "The band gap is direct, at Γ. The conduction bands are as low at K, to within 0.01 eV."]}, "run_times": {"relaxation_and_ground_state": ["The learned potential PET-MAD, first guess at the structure, which DFT may not use (10 atoms): 12 s on 4 vCPUs (AMD EPYC).", "Our DFT code, r²SCAN single point, 2 runs (10 atoms): 11 s (72 k-points, spin-polarised) and 11 s (243 k-points) on 4 vCPUs (AMD EPYC).", "Our DFT code, r²SCAN relaxation (10 atoms, 72 k-points, 6 steps): 13 s on 4 vCPUs (AMD EPYC).", "Our DFT code, r²SCAN single point with band energies, 2 runs (10 atoms, 72 k-points): 7 s (bands at 6 k-points) and 15 s (bands at 47 k-points) on 4 vCPUs (AMD EPYC).", "Together these used 4.6 vCPU-minutes."]}}